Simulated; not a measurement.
{"series": "Core levels after adsorption of water and the alcohols, ROH, on bare GaAs(110)", "what_changes": "the group R", "about": "These values are gathered from the members' own records, and the series may have further members that aren't given here. A pair of members is compared in the methods that have both. The methods disagree on it if two put it in opposite orders, each by more than any stated margin, and it's otherwise too close to tell if one is within that margin. Signs are counted likewise. A percentage is null where the mean size is within the margin. Agreement between methods doesn't show that they're right.", "quantities": [{"quantity": "O 1s binding energy from the clean face's vacuum level, in eV", "methods_and_checks": ["Plane-wave PAW DFT in VASP 6.6.1, as the difference of total energies with and without a core hole, corrected on a surface for the hole's periodic images. Each functional takes the same structure, which r²SCAN+rVV10 in our DFT code relaxed, mostly from a learned potential's proposal. Each element's binding energies are tied to one measured line, so the functionals' agreement on their size shows little, and it's their changes between members that test them. The runs have a frozen core, and on our test molecules r²SCAN's 2p shifts of Al, Si, P and S were on average 6 to 7% larger than all-electron PySCF's, by up to 0.6 eV, and some metals' were off by as large a share or more. A small shift whose initial- and final-state parts nearly cancel can be off by a larger one. A member with unlike atoms of an element gives the sort that its note names. Unless the quantity names an element, that atom can be of another element from one member to the next, as the one that binds comes first. Outside metals each face has its own zero, its vacuum level, so a change of binding energy between faces includes that of their potentials, and spectra wouldn't show it as it stands. Members can differ in their site and coverage, and their own records have the known errors."], "members": [{"member": "H2O", "note": "1s of O in H2O, bonded to 2 H, and to Ga of the surface; its sort is unchecked against measurements", "r²SCAN": 538.59, "HSE06": 538.57, "PBEsol": 538.41}, {"member": "MeOH", "note": "1s of O in MeOH, bonded to H and C, and to Ga of the surface; its sort is unchecked against measurements", "r²SCAN": 538.57, "HSE06": 538.56, "PBEsol": 538.52}, {"member": "EtOH", "note": "1s of O in EtOH, bonded to H and C, and to Ga of the surface; its sort is unchecked against measurements", "r²SCAN": 538.41, "HSE06": 538.4, "PBEsol": 538.36}, {"member": "iPrOH", "note": "1s of O in iPrOH, bonded to H and C, and to Ga of the surface; its sort is unchecked against measurements", "r²SCAN": 538.24, "HSE06": 538.23, "PBEsol": 538.19}], "agreement": {"margin": 0.1, "all methods": {"on_each_member's_sign": {"agree": 4, "disagree": 0}, "on_each_pair's_order": {"agree": 4, "disagree": 0, "too_close_to_tell": 2}}, "HSE06 against r²SCAN": {"on_each_member's_sign": {"agree": 4, "disagree": 0}, "on_each_pair's_order": {"agree": 5, "disagree": 0, "too_close_to_tell": 1}, "mean_difference": -0.0125, "mean_absolute_difference_as_percent_of_the_mean_size": 0.0, "mean_absolute_difference_in_changes_between_members_as_percent_of_their_mean_size": 2.5}, "PBEsol against r²SCAN": {"on_each_member's_sign": {"agree": 4, "disagree": 0}, "on_each_pair's_order": {"agree": 4, "disagree": 0, "too_close_to_tell": 2}, "mean_difference": -0.0825, "mean_absolute_difference_as_percent_of_the_mean_size": 0.0, "mean_absolute_difference_in_changes_between_members_as_percent_of_their_mean_size": 32.2}}}, {"quantity": "shift of the named atom's line from the free molecule's, in eV", "methods_and_checks": ["Plane-wave PAW DFT in VASP 6.6.1, as the difference of total energies with and without a core hole, corrected on a surface for the hole's periodic images. Each functional takes the same structure, which r²SCAN+rVV10 in our DFT code relaxed, mostly from a learned potential's proposal. Each element's binding energies are tied to one measured line, so the functionals' agreement on their size shows little, and it's their changes between members that test them. The runs have a frozen core, and on our test molecules r²SCAN's 2p shifts of Al, Si, P and S were on average 6 to 7% larger than all-electron PySCF's, by up to 0.6 eV, and some metals' were off by as large a share or more. A small shift whose initial- and final-state parts nearly cancel can be off by a larger one. A member with unlike atoms of an element gives the sort that its note names. Unless the quantity names an element, that atom can be of another element from one member to the next, as the one that binds comes first. Outside metals each face has its own zero, its vacuum level, so a change of binding energy between faces includes that of their potentials, and spectra wouldn't show it as it stands. Members can differ in their site and coverage, and their own records have the known errors."], "members": [{"member": "H2O", "note": "1s of O in H2O, bonded to 2 H, and to Ga of the surface; counted from free H2O's O bonded to 2 H; its sort is unchecked against measurements", "r²SCAN": -1.31, "HSE06": -1.33, "PBEsol": -1.49}, {"member": "MeOH", "note": "1s of O in MeOH, bonded to H and C, and to Ga of the surface; counted from free MeOH's O bonded to H and C; its sort is unchecked against measurements", "r²SCAN": -0.53, "HSE06": -0.54, "PBEsol": -0.66}, {"member": "EtOH", "note": "1s of O in EtOH, bonded to H and C, and to Ga of the surface; counted from free EtOH's O bonded to H and C; its sort is unchecked against measurements", "r²SCAN": -0.36, "HSE06": -0.36, "PBEsol": -0.47}, {"member": "iPrOH", "note": "1s of O in iPrOH, bonded to H and C, and to Ga of the surface; counted from free iPrOH's O bonded to H and C; its sort is unchecked against measurements", "r²SCAN": -0.26, "HSE06": -0.27, "PBEsol": -0.37}], "agreement": {"margin": 0.1, "all methods": {"on_each_member's_sign": {"agree": 4, "disagree": 0}, "on_each_pair's_order": {"agree": 5, "disagree": 0, "too_close_to_tell": 1}}, "HSE06 against r²SCAN": {"on_each_member's_sign": {"agree": 4, "disagree": 0}, "on_each_pair's_order": {"agree": 5, "disagree": 0, "too_close_to_tell": 1}, "mean_difference": -0.01, "mean_absolute_difference_as_percent_of_the_mean_size": 1.6, "mean_absolute_difference_in_changes_between_members_as_percent_of_their_mean_size": 1.8}, "PBEsol against r²SCAN": {"on_each_member's_sign": {"agree": 4, "disagree": 0}, "on_each_pair's_order": {"agree": 5, "disagree": 0, "too_close_to_tell": 1}, "mean_difference": -0.132, "mean_absolute_difference_as_percent_of_the_mean_size": 21.5, "mean_absolute_difference_in_changes_between_members_as_percent_of_their_mean_size": 6.9}}}, {"quantity": "shift from the substrate's own line, of a surface atom that the species has changed, in eV", "methods_and_checks": ["Plane-wave PAW DFT in VASP 6.6.1, as the difference of total energies with and without a core hole, corrected on a surface for the hole's periodic images. Each functional takes the same structure, which r²SCAN+rVV10 in our DFT code relaxed, mostly from a learned potential's proposal. Each element's binding energies are tied to one measured line, so the functionals' agreement on their size shows little, and it's their changes between members that test them. The runs have a frozen core, and on our test molecules r²SCAN's 2p shifts of Al, Si, P and S were on average 6 to 7% larger than all-electron PySCF's, by up to 0.6 eV, and some metals' were off by as large a share or more. A small shift whose initial- and final-state parts nearly cancel can be off by a larger one. A member with unlike atoms of an element gives the sort that its note names. Unless the quantity names an element, that atom can be of another element from one member to the next, as the one that binds comes first. Outside metals each face has its own zero, its vacuum level, so a change of binding energy between faces includes that of their potentials, and spectra wouldn't show it as it stands. Members can differ in their site and coverage, and their own records have the known errors."], "members": [{"member": "H2O", "note": "2p3/2 of surface Ga bonded to 3 As, and to O of the species; its sort is unchecked against measurements", "r²SCAN": 0.21, "HSE06": 0.22, "PBEsol": 0.19}, {"member": "MeOH", "note": "2p3/2 of surface Ga bonded to 3 As, and to O of the species; its sort is unchecked against measurements", "r²SCAN": 0.19, "HSE06": 0.2, "PBEsol": 0.17}, {"member": "EtOH", "note": "2p3/2 of surface Ga bonded to 3 As, and to O of the species; its sort is unchecked against measurements", "r²SCAN": 0.18, "HSE06": 0.19, "PBEsol": 0.16}, {"member": "iPrOH", "note": "2p3/2 of surface Ga bonded to 3 As, and to O of the species; its sort is unchecked against measurements", "r²SCAN": 0.17, "HSE06": 0.18, "PBEsol": 0.16}], "agreement": {"margin": 0.1, "all methods": {"on_each_member's_sign": {"agree": 4, "disagree": 0}, "on_each_pair's_order": {"agree": 0, "disagree": 0, "too_close_to_tell": 6}}, "HSE06 against r²SCAN": {"on_each_member's_sign": {"agree": 4, "disagree": 0}, "on_each_pair's_order": {"agree": 0, "disagree": 0, "too_close_to_tell": 6}, "mean_difference": 0.01, "mean_absolute_difference_as_percent_of_the_mean_size": 5.3, "mean_absolute_difference_in_changes_between_members_as_percent_of_their_mean_size": null}, "PBEsol against r²SCAN": {"on_each_member's_sign": {"agree": 4, "disagree": 0}, "on_each_pair's_order": {"agree": 0, "disagree": 0, "too_close_to_tell": 6}, "mean_difference": -0.0175, "mean_absolute_difference_as_percent_of_the_mean_size": 9.3, "mean_absolute_difference_in_changes_between_members_as_percent_of_their_mean_size": null}}}, {"quantity": "C 1s binding energy from the clean face's vacuum level, in eV", "methods_and_checks": ["Plane-wave PAW DFT in VASP 6.6.1, as the difference of total energies with and without a core hole, corrected on a surface for the hole's periodic images. Each functional takes the same structure, which r²SCAN+rVV10 in our DFT code relaxed, mostly from a learned potential's proposal. Each element's binding energies are tied to one measured line, so the functionals' agreement on their size shows little, and it's their changes between members that test them. The runs have a frozen core, and on our test molecules r²SCAN's 2p shifts of Al, Si, P and S were on average 6 to 7% larger than all-electron PySCF's, by up to 0.6 eV, and some metals' were off by as large a share or more. A small shift whose initial- and final-state parts nearly cancel can be off by a larger one. A member with unlike atoms of an element gives the sort that its note names. Unless the quantity names an element, that atom can be of another element from one member to the next, as the one that binds comes first. Outside metals each face has its own zero, its vacuum level, so a change of binding energy between faces includes that of their potentials, and spectra wouldn't show it as it stands. Members can differ in their site and coverage, and their own records have the known errors."], "members": [{"member": "MeOH", "note": "1s of C in MeOH, bonded to 3 H and O; its own record has a doubt; its sort is unchecked against measurements. Its energy was slow to settle, probably as electrons drifted into a level that the hole pulls down, so every functional's value may include some or all of that transfer.", "HSE06": 292.01, "PBEsol": 291.81}, {"member": "EtOH", "note": "1s of C in EtOH, bonded to 2 H, O and C; its own record has a doubt; its sort is unchecked against measurements. Its energy was slow to settle, probably as electrons drifted into a level that the hole pulls down, so every functional's value may include some or all of that transfer.", "HSE06": 292.0, "PBEsol": 291.85}, {"member": "iPrOH", "note": "1s of C in iPrOH, bonded to H, O and 2 C; its sort is unchecked against measurements", "r²SCAN": 292.0, "HSE06": 292.06, "PBEsol": 291.94}]}]}